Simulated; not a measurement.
{"formula": "ThB2O5", "space_group": "C2/c", "property": "phonon spectrum", "method": {"name": "harmonic phonons by finite displacements in r²SCAN", "program": "The DFT code for the forces and phonopy 4.13 for the interpolation, with our own scripts for the force constants and sums", "known_error": "In our tests of r²SCAN on insulators without moments, the highest optical frequency at Γ, without any longitudinal shift, was typically 1.3% from the measured one (91 crystals) and the entropy at 298 K 1.2% (62), with nine in ten within about 6 and 4%, but one soft polar mode was 30% too low."}, "notes": ["The force constants are from frozen waves at 6 distinct wavevectors, on a superlattice that is at least 13 Å across.", "The LO–TO splitting is from Born charges and ε∞ found by perturbation theory with r²SCAN.", "The optical frequencies at Γ are without the shift of the longitudinal modes.", "The sums over the modes are given whether or not the crystal survives to each temperature, and leave out anharmonicity and thermal expansion.", "An instability between the calculated wavevectors could be missed, as could a weak one to a uniform strain.", "The Debye temperature is that of a Debye spectrum with the same mean frequency, and can lie far from the usual one, which rests on the sound waves.", "The dispersion's lines are in the reciprocal axes of the conventional cell, and run from Γ up to the wave that doubles the primitive cell. A point with * is interpolated, which is least sure for the lowest branches, and can make a real mode imaginary. At ζ = 0 the longitudinal modes have their shift for that direction. Only the lowest and the highest modes are listed, and … stands for the rest.", "Wavevectors q are in the reciprocal axes of the conventional cell.", "The vibrations are calculated without spin–orbit coupling, which can shift them with such heavy atoms.", "The remaining notes are on the crystal's structure and ground state.", "The gap in r²SCAN is typically 20 to 30% too narrow, by our tests."], "structure": {"cell": {"a": 11.586, "b": 6.956, "c": 10.301, "beta": 101.52}, "sites": [["Th", "8f", 0.1818, 0.2009, 0.3066], ["B", "8f", 0.0254, 0.2542, 0.5], ["B", "8f", 0.1341, 0.3031, 0.8581], ["O", "8f", 0.024, 0.1949, 0.1253], ["O", "8f", 0.0361, 0.325, 0.9108], ["O", "8f", 0.1459, 0.2529, 0.5309], ["O", "8f", 0.1827, 0.4615, 0.8108], ["O", "8f", 0.1858, 0.1316, 0.8405]], "relaxed_in": "r²SCAN", "starting_structure": "a calculated one from the Materials Project"}, "values": {"has_imaginary_modes": false, "highest_frequency_cm-1": 1534, "optical_frequencies_at_gamma_cm-1": [44, 88, 89, 92, 96, 102, 103, 108, 110, 113, 120, 121, 128, 130, 133, 135, 140, 141, 147, 153, 154, 159, 161, 164, 168, 180, 182, 190, 200, 207, 210, 215, 219, 224, 241, 252, 254, 270, 272, 277, 284, 285, 290, 324, 354, 458, 460, 461, 512, 520, 524, 529, 533, 574, 580, 582, 586, 641, 644, 651, 652, 668, 669, 676, 682, 687, 690, 702, 703, 874, 875, 883, 895, 1027, 1035, 1044, 1044, 1237, 1243, 1244, 1271, 1273, 1279, 1279, 1282, 1364, 1366, 1379, 1383, 1383, 1394, 1398, 1452], "highest_longitudinal_frequency_at_gamma_cm-1": 1534, "frequencies_at_zone_boundary_cm-1": {"q = (0, 0, 1/2)": [24, 24, 61, 61, 72, 72, 93, 93, 100, 100, 114, 114, 117, 117, 125, 125, 129, 129, 138, 138, 142, 142, 154, 154, 163, 163, 169, 169, 180, 180, 182, 182, 212, 212, 224, 224, 234, 234, 252, 252, 279, 279, 288, 288, 296, 296, 363, 363, 459, 459, 487, 487, 517, 517, 539, 539, 573, 573, 587, 587, 646, 646, 665, 665, 670, 670, 678, 678, 687, 687, 702, 702, 878, 878, 885, 885, 1036, 1036, 1043, 1043, 1240, 1240, 1269, 1269, 1276, 1276, 1287, 1287, 1365, 1365, 1383, 1383, 1394, 1394, 1457, 1457], "q = (1/2, 1/2, 1/2)": [35, 60, 69, 87, 93, 96, 98, 104, 106, 111, 113, 116, 117, 119, 120, 129, 134, 137, 138, 140, 146, 147, 153, 157, 163, 164, 171, 173, 184, 189, 197, 207, 210, 216, 225, 227, 236, 237, 238, 252, 269, 280, 284, 288, 334, 342, 350, 354, 459, 462, 492, 493, 522, 529, 534, 542, 576, 581, 585, 587, 641, 646, 651, 657, 670, 679, 682, 687, 689, 689, 691, 700, 870, 874, 877, 878, 1030, 1033, 1035, 1044, 1237, 1245, 1248, 1274, 1279, 1291, 1324, 1338, 1367, 1373, 1380, 1386, 1388, 1390, 1397, 1465], "q = (1, 0, 0)": [39, 43, 45, 80, 83, 87, 96, 103, 104, 105, 107, 108, 114, 115, 122, 124, 130, 134, 137, 138, 143, 144, 148, 154, 159, 166, 174, 176, 181, 186, 188, 201, 205, 218, 222, 228, 232, 234, 234, 248, 265, 275, 275, 278, 285, 285, 335, 342, 462, 464, 491, 496, 510, 525, 532, 540, 567, 580, 582, 591, 650, 653, 656, 657, 657, 660, 679, 687, 696, 698, 700, 701, 868, 878, 879, 879, 1033, 1044, 1060, 1060, 1233, 1237, 1245, 1266, 1277, 1283, 1290, 1301, 1361, 1362, 1367, 1381, 1403, 1429, 1432, 1475], "q = (1, 0, 1/2)": [42, 42, 80, 80, 88, 88, 92, 92, 107, 107, 113, 113, 117, 117, 122, 122, 126, 126, 130, 130, 144, 144, 147, 147, 169, 169, 176, 176, 184, 184, 195, 195, 209, 209, 226, 226, 230, 230, 245, 245, 272, 272, 279, 279, 295, 295, 318, 318, 468, 468, 494, 494, 520, 520, 531, 531, 575, 575, 587, 587, 646, 646, 652, 652, 665, 665, 687, 687, 694, 694, 701, 701, 873, 873, 879, 879, 1042, 1042, 1055, 1055, 1238, 1238, 1253, 1253, 1281, 1281, 1298, 1298, 1361, 1361, 1383, 1383, 1395, 1395, 1464, 1464], "q = (1/2, 1/2, 0)": [64, 70, 79, 83, 85, 88, 98, 102, 106, 108, 110, 113, 114, 119, 123, 126, 134, 137, 139, 142, 145, 147, 158, 159, 162, 170, 176, 176, 180, 187, 197, 198, 201, 220, 228, 230, 230, 235, 237, 256, 280, 280, 283, 285, 329, 343, 347, 363, 465, 468, 478, 488, 523, 528, 537, 537, 576, 578, 586, 586, 648, 651, 653, 660, 671, 673, 683, 684, 685, 687, 694, 698, 869, 875, 876, 879, 1032, 1032, 1039, 1039, 1241, 1241, 1256, 1258, 1289, 1302, 1319, 1328, 1356, 1369, 1377, 1391, 1392, 1399, 1431, 1432]}, "dispersion_cm-1": {"(ζ, 0, 0)": {"ζ = 0": [0, 0, 0, 44, 88, 89, 91, 96, 102, 103, 108, 110, 113, 120, 121, 128, 130, "…", 1383, 1394, 1398, 1452, 1484], "ζ = 1/2*": [23, 41, 58, 75, 85, 90, 92, 101, 103, 103, 107, 110, 113, 117, 117, 123, "…", 1382, 1400, 1405, 1448, 1480], "ζ = 1": [39, 43, 45, 80, 83, 87, 96, 103, 104, 105, 107, 108, 114, 115, 122, "…", 1381, 1403, 1429, 1432, 1475]}, "(0, ζ, 0)": {"ζ = 0": [0, 0, 0, 44, 88, 89, 91, 96, 102, 103, 108, 110, 113, 120, 121, 128, 130, "…", 1383, 1394, 1398, 1401, 1455], "ζ = 1/2*": [36, 51, 85, 86, 87, 96, 98, 102, 103, 105, 109, 117, 117, 119, 124, 125, "…", 1396, 1403, 1412, 1417, 1419], "ζ = 1": [39, 43, 45, 80, 83, 87, 96, 103, 104, 105, 107, 108, 114, 115, 122, "…", 1381, 1403, 1429, 1432, 1475]}, "(0, 0, ζ)": {"ζ = 0": [0, 0, 0, 44, 88, 89, 91, 96, 102, 103, 108, 110, 114, 120, 121, 128, 130, "…", 1383, 1394, 1398, 1452, 1461], "ζ = 1/4*": [13, 25, 34, 50, 81, 88, 89, 94, 99, 106, 111, 111, 115, 118, 123, "…", 1383, 1393, 1397, 1454, 1460], "ζ = 1/2": [24, 24, 61, 61, 72, 72, 93, 93, 100, 100, 114, 114, 117, 117, 125, 125, 129, 129, 138, 138, 142, 142, 154, 154, 163, 163, 169, 169, 180, 180, "…", 1287, 1287, 1365, 1365, 1383, 1383, 1394, 1394, 1457, 1457]}}, "density_of_states": {"bin_width_cm-1": 100, "percent_of_modes": [8, 25, 13, 4, 4, 9, 12, 1, 4, 0, 4, 0, 7, 7, 3, 0]}, "mean_frequency_cm-1": 540, "mean_frequency_by_element_cm-1": {"Th": 126, "B": 905, "O": 477}, "debye_temperature_of_the_mean_frequency_K": 1036, "widest_gap_cm-1": 166, "branch_groups": [{"branches": 48, "range_cm-1": [0, 380], "kinetic_energy_percent": {"O": 68, "Th": 25}}, {"branches": 8, "range_cm-1": [454, 542], "kinetic_energy_percent": {"O": 88, "B": 12}}, {"branches": 4, "range_cm-1": [567, 591], "kinetic_energy_percent": {"O": 80, "B": 20}}, {"branches": 12, "range_cm-1": [641, 703], "kinetic_energy_percent": {"B": 56, "O": 44}}, {"branches": 4, "range_cm-1": [866, 895], "kinetic_energy_percent": {"O": 86, "B": 14}}, {"branches": 4, "range_cm-1": [1026, 1067], "kinetic_energy_percent": {"O": 89, "B": 11}}, {"branches": 8, "range_cm-1": [1233, 1344], "kinetic_energy_percent": {"B": 71, "O": 29}}, {"branches": 8, "range_cm-1": [1356, 1534], "kinetic_energy_percent": {"B": 66, "O": 34}}], "zero_point_energy_meV_per_atom": 100.4, "vibrational_free_energy_meV_per_atom": {"50 K": 100, "100 K": 98, "200 K": 89, "298 K": 73, "600 K": -4, "1000 K": -157}, "vibrational_entropy_J_per_K_mol_atoms": {"50 K": 1.6, "100 K": 5.4, "200 K": 12.4, "298 K": 18.1, "600 K": 30.9, "1000 K": 42.1}, "isochoric_heat_capacity_J_per_K_mol_atoms": {"50 K": 3.4, "100 K": 7.8, "200 K": 12.6, "298 K": 15.6, "600 K": 20.8, "1000 K": 23.1}, "isochoric_specific_heat_at_298_K_J_per_g_K": 0.375, "mean_on_site_force_constant_N_per_m": {"Th": 304, "B": 641, "O": 348}, "rms_displacement_along_one_axis_at_298_K_Å": {"Th": 0.074, "B": 0.092, "O": 0.117}, "rms_displacement_along_one_axis_at_0_K_Å": {"Th": 0.028, "B": 0.055, "O": 0.065}, "rms_displacement_by_axis_at_298_K_Å": {"Th": {"a": 0.068, "b": 0.075, "c": 0.078}, "B": {"a": 0.079, "b": 0.1, "c": 0.091}, "O": {"a": 0.102, "b": 0.125, "c": 0.116}}}, "ground_state": {"method": "r²SCAN", "program": "dft", "energy_above_hull_meV_per_atom": 8, "magnetic_order": "none"}, "notes_on_the_results": {"notes": ["The zone's boundary is listed only where a wave doubles the cell. The softest mode there has 73% of its kinetic energy on Th and 22% on O, and moves the atoms mostly along b."]}, "run_times": {"this_property": ["r²SCAN single point, 194 runs: from 21 s (32 atoms, 32 k-points) to 4.6 min (64 atoms, 16 k-points) on 4 vCPUs, summing to 4.1 h.", "r²SCAN single point, 23 runs: from 10 s (32 atoms, 32 k-points) to 77 s (64 atoms, 16 k-points) on 16 vCPUs, summing to 8.8 min.", "r²SCAN DFPT permittivity and Born charges with their ground state (32 atoms, 30 k-points, further k-points of its own for the field's response): 38 s on 4 vCPUs (Intel Xeon 6975P-C).", "phonopy, phonon spectrum and thermal properties from given force constants (32 atoms): 18 s on 4 vCPUs (Intel Xeon).", "phonopy, phonon density of states from given force constants (32 atoms): 7 s on 4 vCPUs (Intel Xeon).", "phonopy, phonon dispersion from given force constants (32 atoms): 3 s on 4 vCPUs (Intel Xeon).", "Together these used 19 vCPU-hours."]}}